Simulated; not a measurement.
{"formula": "Pd2Cu2Au3", "space_group": "C2/m", "property": "plasma frequency and Fermi velocity", "method": {"name": "r²SCAN", "program": "The DFT code and BoltzTraP2 26.3.1", "known_error": "In our tests on 28 metals, its plasma frequencies missed the measured ones by 13% in the median and were mostly too high, most of all in the magnets Fe and FeSn, at 1.7 and 2.6 times the measured."}, "notes": ["BoltzTraP2 interpolated the bands from 4095 irreducible k-points. The sums over the Fermi surface are at 300 K, without spin–orbit coupling. The plasma frequency is Drude's, unscreened. All electrons are taken to have one mean free path λ, which isn't calculated. Correlations that make electrons heavier are left out."], "structure": {"cell": {"a": 8.701, "b": 3.933, "c": 6.271, "beta": 99.06}, "sites": [["Pd", "4i", 0.4216, 0, 0.2702], ["Cu", "4i", 0.2855, 0, 0.8605], ["Au", "2a", 0, 0, 0], ["Au", "4i", 0.1427, 0, 0.4287]], "relaxed_in": "r²SCAN", "starting_structure": "a calculated one from the Alexandria database"}, "values": {"plasma_frequency_eV": 5.82, "rms_fermi_velocity_1e5_m_per_s": 8.11, "resistivity_times_mean_free_path_1e-16_ohm_m2": 12.7, "lowest_plasma_frequency_eV": 5.35, "highest_plasma_frequency_eV": 6.55, "resistivity_times_mean_free_path_along_best_axis_1e-16_ohm_m2": 10.9, "resistivity_times_mean_free_path_along_worst_axis_1e-16_ohm_m2": 14.0}, "ground_state": {"method": "r²SCAN", "program": "dft", "energy_above_hull_meV_per_atom": 23, "magnetic_order": "none"}, "notes_on_the_results": {"notes": ["The plasma frequency is 6.55 eV at 9° from the normal to the bc plane, 5.49 along b and 5.35 at 9° from c, with a root mean square of 5.82. On their own k-mesh, these sums have 0.30 states per eV and atom at the Fermi level.", "The resistivity times λ is 10.9 × 10⁻¹⁶ Ω m² at 14° from the normal to the bc plane, 13.9 along b and 14.0 at 14° from c, with a harmonic mean of 12.7."]}, "run_times": {"this_property": ["r²SCAN single point with band energies, 11 runs (7 atoms, 480 k-points): from 7 s (bands at 216 k-points) to 24 s (bands at 1,024 k-points) on 16 vCPUs, summing to 2.8 min.", "BoltzTraP2, band interpolation and Boltzmann transport, 3 runs (7 atoms, 4 bands): from 11 s (216 irreducible k-points) to 19 s (1,403 irreducible k-points) on 4 vCPUs (AMD EPYC), summing to 43 s.", "BoltzTraP2, band interpolation and Boltzmann transport (7 atoms, 4 bands, 4,095 irreducible k-points): 58 s on 32 vCPUs (AMD EPYC).", "Together these used 78 vCPU-minutes."]}}